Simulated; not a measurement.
{"formula": "Bi3SbS6", "space_group": "P2_1/m", "property": "point defect", "of": {"defect": "Bi vacancy", "site": ["Bi", "2e", 0.4245, 0.25, 0.8485]}, "method": {"name": "HSE06 supercell at one k-point, with the atoms held where r²SCAN+rVV10 left them after a search in PBEsol, and corrected for its size", "program": "VASP 6.6.1, with our DFT code for the band gap and the permittivities, and pydefect 0.10.1 for the correction", "known_error": "This sort of defect wasn't checked systematically, but donors' levels deeper than 0.1 eV were 0.3 eV from measured ones on average, and anion vacancies' 0.5 eV."}, "notes": ["Charges from +3 to −3 were calculated, in a supercell of 60 atoms whose images lie 11.7 Å apart. There, at one mean-value k-point, away from Γ, VASP relaxed 43 defect structures with PBEsol, and then, with r²SCAN+rVV10, the best at each charge that the defect held. A relaxation stops, often at its first step in the second functional, once it is predicted to gain under 4 meV more in the first or 8 meV in the second, and that gain is counted. One that runs out of steps may have up to 50 meV left. The size correction (after Kumagai and Oba) uses a static permittivity taken as 24 to 126 by axis. In our DFT code's perturbation theory with r²SCAN a polar vibration is too near zero in frequency to fix the permittivity, and that vibration is taken as real and very soft. Of three sites it is on the one that is lowest at a charge of −3, by 0.45 and 1.03 eV in PBEsol. Its other charges were started only there, and on another site its levels may differ.", "Only the nearest neighbours are listed, so longer bonds may be left out.", "The remaining notes are on the crystal's structure and ground state.", "Without spin–orbit coupling, the gap in r²SCAN+rVV10 of a compound of Pb, Bi or Po can be far wider than the real one, as it is in PbTe and Bi₂Te₃.", "With spin–orbit coupling a gap in r²SCAN+rVV10 is usually too narrow, so it needn't be nearer the real one than the gap without."], "caution": "Some of these results are doubtful; see the notes after them.", "structure": {"cell": {"a": 11.704, "b": 3.963, "c": 11.736, "beta": 107.53}, "sites": [["Bi", "2e", 0.0379, 0.25, 0.335], ["Bi", "2e", 0.4245, 0.25, 0.8485], ["Bi", "2e", 0.6555, 0.25, 0.571], ["Sb", "2e", 0.8138, 0.25, 0.0152], ["S", "2e", 0.0436, 0.25, 0.8898], ["S", "2e", 0.2293, 0.25, 0.2636], ["S", "2e", 0.3933, 0.25, 0.0678], ["S", "2e", 0.4298, 0.25, 0.6042], ["S", "2e", 0.7494, 0.25, 0.2005], ["S", "2e", 0.8746, 0.25, 0.5114]], "relaxed_in": "r²SCAN+rVV10", "starting_structure": "a calculated one from the Alexandria database"}, "values": {"stable_charges": null, "transition_levels": null}, "ground_state": {"method": "r²SCAN+rVV10", "program": "our DFT code", "energy_above_hull_meV_per_atom": 32, "magnetic_order": "none"}, "notes_on_the_results": {"notes": ["The defect's levels aren't settled, since at a charge of +3 the whole cell rearranged. Started from the same rearrangement, the perfect supercell gains nothing that matters in PBEsol, so the rearrangement is the defect's own, and reaches too far for this cell. The study goes on without counting those runs of the defect, so none of the numbers below is settled.", "VASP then ran HSE06 on six of the defect's structures and on the perfect cell, with the atoms held. Those are the states that were stable in r²SCAN or might become so, and the hybrid hasn't tested any other charge. The valence-band top is the perfect cell's highest level, moved by r²SCAN's step from its k-point to the true top, and the gap of 1.5 eV is HSE06's by our DFT code. These values leave out spin–orbit coupling, which narrows the ground state's gap by 0.30 eV.", "As the Fermi level rises through the gap, the defect's charge goes from +3 to +2, then +1, then −3. (+3/+2) lies 0.23 eV above the valence-band top and 1.31 eV below the conduction-band bottom. (+2/+1) lies 0.44 eV above the valence-band top and 1.10 eV below the conduction-band bottom. (+1/−3) isn't settled: at a charge of 0, not every starting structure settled in the search for a distortion that traps its electron. Whatever that state's energy, the charges +1 and −1 cross 1.16 eV above the valence-band top and 0.38 eV below the conduction-band bottom, so the donor level is at least that deep. The charge of +1 may not be stable at all, since the state at a charge of −2 may lie lower. The charge of −3 may not be stable at all, since the state at a charge of 0 may lie lower.", "Counting from the valence-band top, the study from r²SCAN+rVV10's energies, in the same gap, has (+3/+2) at 0.09 eV; (+2/+1) at 0.50 eV; (+1/−3) unsettled at 0.81 eV.", "At a charge of −3, its 6 nearest S (at first 2.71 to 2.89 Å away) move by up to 0.2 Å outwards and 0.1 Å inwards. At a charge of +1, one S atom nearby moves 2.5 Å, into the empty site, and then has 2 S at 2.06 Å, and 8 atoms have between them formed 2 S–S bonds of 2.06 Å and 3 S–Sb bonds of 2.50 to 2.71 Å. At a charge of +2, with one unpaired electron and 55% of the atoms' spin on two S, one S atom nearby moves 2.6 Å, into the empty site, and then has 2 S at 2.01 Å, and 8 atoms have between them formed 2 S–S bonds of 2.01 Å and 3 S–Sb bonds of 2.49 to 2.62 Å. At a charge of +3, one S atom nearby moves 2.6 Å, into the empty site, and then has 2 S at 2.03 to 2.15 Å, and 9 atoms have between them formed 3 S–S bonds of 2.03 to 2.15 Å and 4 S–Sb bonds of 2.53 to 2.87 Å.", "At a charge of +3 at least one starting structure didn't settle, or rearranged the whole cell, and is left out. At the higher charges, the vacancy's holes can bond the anions around it in many ways. So further starting structures brought those anions together, or moved one towards the empty site. The most promising new structures, if any, were also relaxed in r²SCAN+rVV10, and count where it finds them clearly lower. A still lower one isn't ruled out. That near the valence-band top, and at so high a charge, (+3/+2) may not lie in the gap at all, given the error of the correction for the cell's size. Not every starting structure settled in the search for a distortion that traps an electron at a charge of +1, so a lower state at a charge of 0 may have been missed.", "These further numbers aren't settled. Another state at a charge of +3 isn't counted, since the whole cell rearranged. If it is counted, then by HSE06's own states, at +3, +2, +1, −1 and −3, (+3/+1) lies 0.65 eV above the valence-band top, and (+1/−3) lies 0.62 eV below the conduction-band bottom."]}, "run_times": {"this_property": ["Our DFT code, r²SCAN single point (20 atoms, 18 k-points): 9 s on 4 vCPUs (AMD EPYC).", "Our DFT code, r²SCAN single point (20 atoms, 84 k-points): 10 s on 16 vCPUs (AMD EPYC).", "Our DFT code, r²SCAN single point with band energies, 4 runs (20 atoms): from 7 s (48 k-points, bands at 4 k-points) to 19 s (18 k-points, bands at 72 k-points) on 16 vCPUs (AMD EPYC), summing to 44 s.", "Our DFT code, HSE06 single point with band energies (20 atoms, 36 k-points, bands at 7 k-points): 45 min on 32 vCPUs (AMD EPYC).", "Our DFT code, r²SCAN DFPT Γ-point phonons, permittivity and Born charges with their ground state (20 atoms, 48 k-points, further k-points of its own for the field's response): 3.4 min on 16 vCPUs (AMD EPYC).", "Our DFT code, r²SCAN DFPT Γ-point phonons with their ground state (20 atoms, 192 k-points): 4.7 min on 16 vCPUs (AMD EPYC).", "pydefect, finite-size charge corrections, 63 runs: 1 to 4 s each on 4 vCPUs, summing to 2.6 min.", "Its runs, timed or not, include those on the perfect crystal, and the semilocal search for the defect's structures."]}}